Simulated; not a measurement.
{"formula": "Cu2HfSe3", "space_group": "C2/m", "property": "point defect", "of": {"defect": "Gd on Cu's site", "site": ["Cu", "4i", 0.2906, 0, 0.5587]}, "method": {"name": "HSE06 supercell at one k-point, with the atoms held where r²SCAN left them after a search in PBEsol, and corrected for its size, with the 4f electrons of Gd held in the core, as many as Gd³⁺ has", "program": "VASP 6.6.1, with our DFT code for the band gap and the permittivities, and pydefect 0.10.1 for the correction", "known_error": "This sort of defect wasn't checked systematically, but donors' levels deeper than 0.1 eV were 0.3 eV from measured ones on average, and anion vacancies' 0.5 eV; any level at which the 4f shell of Gd gains or loses an electron is missing, and so is any charge that needs one."}, "notes": ["The 4f electrons of Gd are held in the core, so any band edge, level or trapping that they would bring is left out.", "A shallow level's depth isn't the hybrid's own, since the model takes its mass and permittivity from the study in r²SCAN.", "The remaining notes are on the crystal's structure and ground state.", "r²SCAN puts Cu's and Ag's filled d levels too high, so such a compound's gap is typically 0.6 to 1.1 eV too narrow, and can close."], "caution": "Some of these results are doubtful; see the notes after them.", "values": {"host_band_gap_eV": 1.27, "stable_charges": [2, 1, 0], "transition_levels": [{"charges": "+2/+1", "above_valence_band_eV": 1.04, "below_conduction_band_eV": 0.23, "kind": "shallow donor"}, {"charges": "+1/0", "above_valence_band_eV": 1.21, "below_conduction_band_eV": 0.06, "kind": "shallow donor"}]}, "structure": {"cell": {"a": 19.151, "b": 3.855, "c": 6.842, "beta": 96.83}, "sites": [["Cu", "4i", 0.045, 0, 0.1596], ["Cu", "4i", 0.2906, 0, 0.5587], ["Hf", "4i", 0.3524, 0, 0.9525], ["Se", "4i", 0.0848, 0, 0.8328], ["Se", "4i", 0.2459, 0, 0.2153], ["Se", "4i", 0.4161, 0, 0.6451]], "relaxed_in": "r²SCAN", "starting_structure": "a calculated one, made by putting other elements into a structure from the Materials Project or the Crystallography Open Database and relaxing it with the learned potential PET-OMat"}, "ground_state": {"method": "r²SCAN", "program": "our DFT code", "energy_above_hull_meV_per_atom": 0, "magnetic_order": "none"}, "notes_on_the_results": {"notes": ["Charges from +2 to −2 were calculated, in a supercell of 48 atoms whose images lie 10.3 Å apart. There, at one mean-value k-point, away from Γ, VASP relaxed 21 defect structures with PBEsol, and then, with r²SCAN, the best at each charge that the defect held. A relaxation stops, often at its first step in the second functional, once it is predicted to gain under 4 meV more in the first or 8 meV in the second, and that gain is counted. One that runs out of steps may have up to 50 meV left. The size correction (after Kumagai and Oba) uses a static permittivity of 10 to 22 by axis. Of two sites it is on the one that is lowest at a charge of +2, by 0.20 eV in PBEsol. Its other charges were started only there, and on another site its levels may differ.", "VASP then ran HSE06 on two of the defect's structures and on the perfect cell, with the atoms held. Those are the states that were stable in r²SCAN or might become so, and the hybrid hasn't tested any other charge. The valence-band top is the perfect cell's highest level, moved by r²SCAN's step from its k-point to the true top, and the gap of 1.3 eV is HSE06's by our DFT code. These values leave out spin–orbit coupling, which narrows the ground state's gap by 0.04 eV.", "As the Fermi level rises through the gap, the defect's charge goes from +2 to +1, then 0. (+2/+1) is shallow: no deeper state of its electron was found, and a hydrogen-like model with a calculated band mass of 0.8 free-electron masses binds it by roughly 0.23 eV. (+1/0) is shallow: no deeper state of its electron was found, and a hydrogen-like model with a calculated band mass of 0.8 free-electron masses binds it by roughly 0.057 eV. No negative state was found to be stable in the gap.", "Counting from the valence-band top, the study from r²SCAN's energies, in the same gap, has (+2/+1) shallow, about 0.23 eV from the conduction-band bottom by a hydrogen-like model; (+1/0) shallow, about 0.057 eV from the conduction-band bottom by a hydrogen-like model.", "At a charge of +2, it has 6 Se at 2.69 to 3.18 Å and 3 Cu at 2.88 to 3.22 Å, where Cu had 4 Se at 2.40 to 2.62 Å, 2 Cu at 2.55 Å and 1 Hf at 2.81 Å (of which 1 Cu is now 4.27 Å away, 1 Hf is now 3.84 Å away and 1 Se is now 4.61 Å away), and lies 2.0 Å off the site, and one Cu atom has moved 0.7 Å away from the defect's site.", "At a charge of +2 it has moved so far that it is really an interstitial beside a vacancy. Only the nearest neighbours are listed, so longer bonds may be left out."]}, "run_times": {"this_property": ["Our DFT code, r²SCAN single point (12 atoms, 36 k-points): 31 s on 4 vCPUs (Intel Xeon).", "Our DFT code, HSE06 single point with band energies (12 atoms, 64 k-points, bands at 3 k-points): 5.1 min on 16 vCPUs (Intel Xeon).", "Our DFT code, r²SCAN single point with band energies (12 atoms, 100 k-points, bands at 4 k-points): 23 s on 4 vCPUs (Intel Xeon).", "Our DFT code, r²SCAN DFPT Γ-point phonons, permittivity and Born charges with their ground state (12 atoms, 135 k-points, 600-point k-mesh for the density and further k-points of its own for the field's response): 11 min on 16 vCPUs (Intel Xeon).", "pydefect, finite-size charge corrections, 22 runs: 1 to 4 s each on 4 vCPUs, summing to 49 s.", "Its runs, timed or not, include those on the perfect crystal, and the semilocal search for the defect's structures."]}}